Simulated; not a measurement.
{"formula": "MgCoSi2", "space_group": "Cmcm", "property": "electric field gradients and quadrupole couplings", "method": {"name": "r²SCAN", "program": "dft", "known_error": "In our tests on 74 crystals, 83 quadrupole couplings of various elements lay typically 10% from the measured ones, and within 25% four times in five, though small ones can be far off."}, "notes": ["The gradients are for atoms at rest. Vzz is the tensor's principal value of largest size. A coupling is the size of eQVzz/h, for the isotope's tabulated quadrupole moment Q (Stone, IAEA, INDC(NDS)-0833, 2021).", "The remaining notes are on the crystal's structure and ground state.", "r²SCAN puts the magnetic metals Cr, Fe and Co too low in energy beside many of their compounds, so one that has been made can seem unstable, most of all where that element is among its competing phases."], "caution": "Some of these results are doubtful; see the notes after them.", "structure": {"cell": {"a": 3.616, "b": 8.886, "c": 6.758}, "sites": [["Mg", "4c", 0, 0.0611, 0.25], ["Co", "4c", 0, 0.7825, 0.25], ["Si", "8f", 0, 0.3468, 0.0494]], "relaxed_in": "r²SCAN", "starting_structure": "a calculated one from the Alexandria database"}, "values": {"sites": {"Mg": {"Vzz_1e21_V_per_m2": -2.39, "asymmetry": 0.94, "isotope": "25Mg", "quadrupole_coupling_size_MHz": 11.5, "highest_NQR_line_MHz": 3.07}, "Co": {"Vzz_1e21_V_per_m2": 1.51, "asymmetry": 0.67, "Vzz_axis": "along b (towards a neighbouring Mg)", "isotope": "59Co", "quadrupole_coupling_size_MHz": 15.3, "highest_NQR_line_MHz": 3.13}, "Si": {"Vzz_1e21_V_per_m2": 4.06, "asymmetry": 0.08}}}, "ground_state": {"method": "r²SCAN", "program": "dft", "energy_above_hull_meV_per_atom": 55, "magnetic_order": "none"}, "notes_on_the_results": {"notes": ["By Löwdin's projections, Co's d orbitals hold 8.16 electrons, and dxy + dx²−y² − (dxz + dyz)/2 − dz² is −0.10, with z along the axis of Vzz. These counts move charge from anions to cations, so they compare only between sites with like neighbours, and to about 0.03 electron. A positive imbalance makes Vzz more positive, but uneven p orbitals, which aren't counted, often outweigh it.", "At Mg and Si, a coarser mesh of k-points may change the gradient by up to a quarter, or by 0.04 × 10²¹ V/m² where it is small.", "Where the asymmetry is near 1, Vzz's sign and axis say little."]}, "run_times": {"this_property": ["r²SCAN single point with electric field gradients, 2 runs (8 atoms): 9 s (1,728 k-points) and 22 s (3,840 k-points) on 16 vCPUs (AMD EPYC).", "r²SCAN single point (8 atoms, 800 k-points): 22 s on 4 vCPUs (AMD EPYC).", "Together these used 9.7 vCPU-minutes."]}}